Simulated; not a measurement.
{"formula": "CrTa3S6", "space_group": "P6_322", "property": "Bader charges", "method": {"name": "r²SCAN, with Bader's analysis of the density", "program": "our DFT code", "known_error": "In our tests on over 100 crystals, our DFT code's and VASP's mean charges of an element differed by 0.01 e in the median, and by about 0.3 e at most, in perchlorates, where our DFT code's match a calculation with all the electrons."}, "notes": ["A Bader charge is not an oxidation state: in a salt it's usually smaller, and in an alloy it also counts how the atoms share the space.", "Our own script averages the atoms' charges, and gives any maximum of the density on a bond between two like atoms of a non-metal or metalloid to those atoms.", "Electrons between the atoms, as in an electride, count as an atom's unless the density has a maximum there.", "The values leave out spin–orbit coupling.", "The remaining notes are on the crystal's structure and ground state.", "Without a U, r²SCAN can turn an insulating sulfide or selenide with moments into a metal, as r²SCAN did GaV₄S₈ in our tests, though most such metals had no gap in HSE06 either.", "r²SCAN can give a metal moments that are too large, or that the real one lacks, and can choose the wrong order."], "structure": {"cell": {"a": 5.752, "c": 12.262}, "sites": [["Cr", "2c", "1/3", "2/3", 0.25], ["Ta", "2a", 0, 0, 0], ["Ta", "4f", "1/3", "2/3", 0.5032], ["S", "12i", 0.0017, 0.3334, 0.1282]], "relaxed_in": "r²SCAN", "starting_structure": "a calculated one from the Materials Project"}, "values": {"mean_charges_e": {"Cr": 1.32, "Ta": 1.65, "S": -1.04}, "mean_basin_volumes_Å3": {"Cr": 10.0, "Ta": 13.2, "S": 21.0}}, "ground_state": {"method": "r²SCAN", "program": "our DFT code", "energy_above_hull_meV_per_atom": 0, "magnetic_order": "ferromagnetic"}, "run_times": {"this_property": ["Our DFT code, r²SCAN single point with Bader charges (20 atoms, 324 k-points, spin-polarised): 53 s on 16 vCPUs (AMD EPYC)."]}}